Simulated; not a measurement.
{"formula": "Ba2Au6Ga", "space_group": "P-3m1", "property": "orbital make-up of the electronic states", "method": {"name": "r²SCAN, with Löwdin's projections of the states", "program": "our DFT code", "known_error": "In our tests on 61 crystals, our DFT code and VASP agreed within 0.05 eV on a centre and 1 point on a share nine times in ten, but another choice of orbitals often changes a share by 10 to 60% of itself, and typically moves a centre by 0.1 eV, or by 0.3 for an early metal's d and 0.7 for a metal's p."}, "notes": ["Our DFT code projects the states on free atoms' orbitals, made orthogonal by Löwdin's method, and our own script averages over energy, so counts and shares are approximate.", "A shell's centre is the mean energy of the middle 80% of its filled states, over all its element's atoms, and its marks are the means around their 10% and 90% points. Its count includes its share of the bonds, so a formally empty shell has one too.", "Energies are from the Fermi level, and states are counted down to −12 eV, or −17 for Ba 5p, Ga 4s and Ga 4p. A shell may have gaps between its marks, so its centre is a mean and needn't be a level. Weight in a distant band can pull a mark far out, and the centre too.", "Densities of states are of both spins, and are converged to about 5%, except beside narrow peaks and in dips. Those at the Fermi level are averaged over about 0.1 eV, so beside a steep edge they take in its tail.", "The empty d shell of Ba is projected on for the shares, and not for the counts.", "The d shell of Ba is wide enough to take in part of the neighbours' states, so its weight at the Fermi level can be too high.", "These states are calculated without spin–orbit coupling, which would split Au 5d and Ba 5p."], "caution": "Some of these results are doubtful; see the notes after them.", "structure": {"cell": {"a": 6.402, "c": 5.947}, "sites": [["Ba", "2d", "1/3", "2/3", 0.1698], ["Au", "6i", 0.1764, 0.8236, 0.6845], ["Ga", "1a", 0, 0, 0]], "relaxed_in": "r²SCAN", "starting_structure": "a calculated one from the Alexandria database"}, "values": {"filled_shells": {"Ba 5p": {"electrons_per_atom": 6.0, "centre_eV": -13.45, "lower_mark_eV": -13.6, "upper_mark_eV": -12.5}, "Au 5d": {"electrons_per_atom": 9.8, "centre_eV": -4.19, "lower_mark_eV": -5.3, "upper_mark_eV": -2.9}, "Ga 4s": {"electrons_per_atom": 1.5, "centre_eV": -6.3, "lower_mark_eV": -8.0, "upper_mark_eV": -1.3}, "Ga 4p": {"electrons_per_atom": 2.5, "centre_eV": -3.05, "lower_mark_eV": -6.0, "upper_mark_eV": -0.5}}, "states_at_the_fermi_level_per_eV_per_atom": 0.34, "mean_states_per_eV_per_atom_in_ranges_from_the_fermi_level": {"−1.5 to 0 eV": 0.36, "−0.3 to 0 eV": 0.32, "0 to 0.3 eV": 0.3, "0 to 1.5 eV": 0.37}, "shares_at_the_fermi_level_percent": {"Ba 5d": 23, "Ga 4p": 14, "Au 5d": 14, "Ga 4s": 4, "the rest": 45}, "states_at_the_fermi_level_per_eV_per_atom_of_its_element": {"Ba 5d": 0.35, "Au 5d": 0.07, "Ga 4s": 0.12, "Ga 4p": 0.43}}, "ground_state": {"method": "r²SCAN", "program": "our DFT code", "energy_above_hull_meV_per_atom": 96, "magnetic_order": "none"}, "notes_on_the_results": {"notes": ["Within 1.5 eV of the Fermi level the density of states, per eV and atom and averaged over about 0.1 eV, is highest (0.63) at −1.15 eV. It stays above half of that from −1.33 to −0.53 eV. Within 1.5 eV of the Fermi level it is lowest (0.25) at the lower end of that range.", "The rest of the states lies in shells that aren't named, such as most elements' outer s, or in no orbital, as between the atoms. At the Fermi level it is so large that the named shells are a poor description. Most metals' empty p shells aren't projected on, so their neighbours' counts and shares take in part of that weight."]}, "run_times": {"this_property": ["Our DFT code, r²SCAN single point with density of states, 2 runs (9 atoms, 294 k-points, 1,584-point k-mesh for the density of states): 21 to 24 s each on 16 vCPUs (AMD EPYC).", "Of these, the runs added for the analysis of the shells (methods run: r²SCAN) used 5.6 vCPU-minutes.", "Of these, the runs added for the analysis of the Fermi level (methods run: r²SCAN) used 6.4 vCPU-minutes.", "A calculation may also rest on runs that weren't added for it."]}}